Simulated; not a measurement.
{"formula": "ErPt3", "space_group": "Pm-3m", "property": "relaxed structure and ground state", "method": {"name": "PBEsol", "program": "our DFT code", "in_general": "The crystal is relaxed with density functional theory in our DFT code, a plane-wave PAW code, using PBEsol, a GGA functional, with spin. DFT starts from a learned potential's guess (PET-MAD or PET-OMat) where that lies near the starting structure, and from the starting structure too where the guess goes far. A few collinear magnetic orders are tried wherever a moment survives, and the relaxation keeps the starting symmetry unless such an order lowers it. All this is at 0 K, for perfectly ordered crystals, without zero-point energy, spin–orbit coupling, a Hubbard U or long-range dispersion forces.", "caveats": ["Holding 4f in the core can leave false steps in formation energy against La and Lu, which keep it in the valence. We haven't measured them in PBEsol. A frozen 4f shell overstates the lanthanides' contraction. In our r²SCAN tests against measured cells, insulators' volumes were typically 2% too large with Pr or Nd and 1 to 2% too small with Dy to Tm, against 0.5% too large with Y, La or Lu.", "Our PAW files hold the 4f electrons of Er in the core, as those of a trivalent ion, so its 4f moments and levels are left out unless a method treats that shell by name."]}, "notes": ["Er is calculated as trivalent, with its 4f electrons held in the core, so their moment and levels are left out. Its PAW file is pslibrary's, regenerated by Quantum ESPRESSO 7.5's atomic code with an added f projector that was set by agreement with VASP.", "Holding 4f in the core can leave false steps in formation energy against La and Lu, which keep it in the valence. We haven't measured them in PBEsol. A frozen 4f shell overstates the lanthanides' contraction. In our r²SCAN tests against measured cells, insulators' volumes were typically 2% too large with Pr or Nd and 1 to 2% too small with Dy to Tm, against 0.5% too large with Y, La or Lu."], "values": {"volume_Å3_per_atom": 16.45, "density_g_per_cm3": 18.99, "formation_energy_eV_per_atom": -1.064, "band_gap_eV": 0.0, "magnetic_order_without_4f_moments": "none"}, "structure": {"cell": {"a": 4.037}, "sites": [["Er", "1a", 0, 0, 0], ["Pt", "3c", 0, 0.5, 0.5]], "relaxed_in": "PBEsol", "starting_structure": "a measured one from the Crystallography Open Database", "before_relaxation": {"space_group": "Pm-3m", "cell": {"a": 4.052}, "sites": [["Er", "1a", 0, 0, 0], ["Pt", "3c", 0, 0.5, 0.5]]}}, "measured": ["Measured at an unlisted temperature: a = 4.052 Å (Erdmann and Keller, Journal of Solid State Chemistry 7, 40, 1973; COD 1524324). The relaxed volume is 1.1% smaller."], "notes_on_the_results": {"notes": ["Relaxed ErPt₃: space group Pm-3m, 4 atoms in the primitive cell, 16.45 Å³ per atom, 18.99 g/cm³", "Neighbours: Er has 12 Pt at 2.85 Å [cuboctahedron]. Pt has 4 Er at 2.85 Å and 8 Pt at 2.85 Å [cuboctahedron].", "Formation energy: −1.064 eV per atom, from hcp Er (space group P6_3/mmc) and fcc Pt (space group Fm-3m).", "Magnetism: no moments. No lower state came from starting with parallel spins. Er's 4f moment is left out, since its 4f electrons are held in the core.", "Band gap (PBEsol): none, so it is a metal. The density of states at the Fermi level, averaged over about 0.1 eV, is 0.75 per eV per atom."]}, "run_times": {"this_calculation": ["The learned potential PET-OMat, first guess at the structure, which DFT may not use (4 atoms): 12 s on 4 vCPUs (Intel Xeon).", "Our DFT code, PBEsol single point, 4 runs (4 atoms): from 1 s (500 k-points, light settings) to 5 s (500 k-points, spin-polarised, light settings) on 4 vCPUs (AMD EPYC), summing to 10 s.", "Our DFT code, PBEsol relaxation, 2 runs (4 atoms): 5 s (9×9×9 k-mesh, 5 steps) and 11 s (3,456 k-points, 4 steps) on 4 vCPUs (AMD EPYC).", "Our DFT code, PBEsol single point with band energies (4 atoms, 686 k-points, bands at 140 k-points): 3 s on 4 vCPUs (AMD EPYC).", "Together these used 2.7 vCPU-minutes."]}}